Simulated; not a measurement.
{"material": "amorphous C₆₁Si₂₆N₁₃ at 2.732 g/cm³", "nominal_atomic_percent": {"C": 61.0, "N": 13.0, "Si": 26.0}, "how_its_cells_were_made": "Learned potentials (NEPs) cooled 6 melts of about 100 atoms (starting temperature 4300 to 4500 K) at 9.7 to 38 K/ps, at the stated density. Of several coolings of each, the amorphous one of lowest energy was annealed by the learned potential PET-MAD. The amorphous ones were 5 from NEP89. VASP, in r²SCAN+rVV10 without spin, then relaxed each glass's atoms at 0 K. Springs hindered gas molecules from forming while it was hot. The density is an input. So fast a quench leaves far more dangling bonds than a real film has, and the composition may really crystallise or unmix.", "remarks": ["Some of these results are doubtful; see the notes after them."], "cell": "Number 5 of 5. One cell's values scatter about the glass's.", "atoms_in_the_cell": {"C": 62, "N": 14, "Si": 26}, "structure": {"method": "A learned potential's quench, last relaxed in r²SCAN+rVV10 by our DFT code.", "cubic_cell_side_angstrom": 10.052, "positions_angstrom": {"C": [[4.74, 7.0, 3.66], [0.39, 9.43, 4.33], [7.1, 3.91, 4.09], [2.56, 2.12, 8.86], [3.85, 3.71, 7.13], [9.52, 4.06, 0.94], [5.11, 3.89, 6.46], [3.51, 2.42, 7.69], [1.29, 1.63, 8.88], [3.07, 4.88, 7.05], [0.46, 9.5, 2.83], [1.72, 5.5, 8.92], [7.0, 3.03, 5.27], [7.18, 3.73, 1.68], [6.94, 0.95, 8.63], [5.8, 6.25, 4.02], [6.8, 1.24, 0.87], [9.18, 0.14, 6.26], [5.84, 2.78, 6.08], [0.58, 0.31, 6.84], [4.85, 7.4, 1.18], [1.74, 4.94, 7.64], [8.26, 2.21, 5.31], [4.48, 6.57, 9.92], [6.68, 5.15, 2.01], [8.34, 1.39, 6.6], [7.27, 1.86, 9.58], [2.19, 7.68, 1.09], [7.26, 5.48, 6.26], [0.37, 3.75, 5.83], [5.81, 5.13, 6.59], [8.2, 9.43, 1.65], [0.77, 0.72, 9.99], [0.36, 1.49, 7.74], [6.93, 0.94, 7.15], [8.52, 8.9, 6.83], [0.4, 9.51, 9.64], [9.44, 7.76, 7.1], [5.06, 6.18, 7.02], [5.6, 8.76, 8.3], [4.4, 1.34, 7.5], [9.07, 3.55, 5.44], [9.4, 8.68, 2.19], [7.85, 4.36, 5.45], [7.95, 3.1, 9.39], [9.2, 2.06, 7.61], [2.53, 8.33, 8.09], [9.46, 4.54, 8.04], [2.62, 6.91, 2.29], [5.65, 1.62, 6.8], [6.08, 4.91, 3.47], [7.81, 0.82, 1.89], [8.15, 1.68, 2.94], [7.89, 3.23, 2.94], [8.62, 1.26, 4.22], [4.01, 6.81, 2.4], [0.56, 4.43, 7.06], [8.76, 3.28, 8.3], [8.22, 3.74, 0.6], [9.32, 0.22, 4.77], [7.52, 8.77, 0.65], [3.68, 6.1, 6.78]], "N": [[7.67, 6.22, 1.9], [4.06, 0.01, 0.05], [3.2, 9.05, 5.47], [8.58, 7.18, 4.5], [4.76, 2.45, 3.05], [6.07, 8.6, 5.34], [1.5, 6.86, 5.21], [2.39, 1.6, 4.49], [2.55, 1.61, 1.78], [0.17, 5.66, 3.1], [7.25, 6.45, 8.92], [2.68, 4.44, 3.85], [4.11, 9.7, 2.96], [9.62, 6.77, 0.09]], "Si": [[4.27, 4.11, 3.13], [9.77, 3.97, 2.77], [6.31, 9.77, 9.78], [10.03, 7.71, 5.27], [7.91, 7.02, 0.35], [5.64, 7.0, 8.55], [8.4, 6.11, 7.65], [4.0, 9.64, 8.34], [1.0, 0.85, 1.78], [6.99, 7.08, 5.12], [5.61, 2.51, 1.44], [8.94, 6.86, 2.88], [0.41, 8.12, 0.79], [3.57, 1.72, 0.35], [4.56, 8.71, 4.39], [1.81, 0.16, 5.32], [0.74, 8.86, 7.97], [3.82, 8.91, 1.37], [6.69, 9.18, 6.86], [2.7, 7.58, 6.34], [1.5, 3.17, 4.36], [0.13, 5.19, 9.72], [3.51, 1.28, 3.16], [1.76, 5.99, 3.69], [2.73, 6.94, 9.44], [4.96, 5.41, 1.22]]}}, "density": {"method": "It's an input.", "g_per_cm3": 2.73}, "pressure": {"method": "The static pressure at that density, in r²SCAN+rVV10 by our DFT code.", "known_error": "It was within 1.5 GPa of VASP's in 19 films. It depends on the quench, and isn't a prediction of a deposited film's stress.", "gpa": -0.3}, "thermal_conductivity": {"method": "Calculated by the harmonic theory of Allen and Feldman, in r²SCAN+rVV10 without spin, by our plane-wave PAW DFT code. That relaxed the cell's atoms again at its volume, to 0.003 eV/Å, and found its force constants by perturbation theory, at 500 eV and the k-point (¼, ¼, ¼). They were interpolated to 4×4×4 wavevectors. The long-ranged forces of the Born charges are left out in this cell, where the filled and empty levels at that k-point, which may be a defect's, lie within 0.5 eV, and the levels there are smeared by 0.05 eV. A mode's diffusivity sums its couplings to the others by the heat flux, and we gave that sum's delta function a Gaussian's standard deviation of 2.1 meV, which is four spacings of the lower half of the modes. The modes have Bose–Einstein statistics, and the structure is frozen at every temperature. Anharmonicity, the long free paths of sound waves, any electrons' heat and a film's interfaces are left out.", "known_error": "It failed its check, and can read far too low. For 17 films of silicon nitride, silicon and carbon at room temperature, it gave a median 0.7 of the measured value, and 0.4 to 1.0 for eight in ten. It told them apart no better than one constant does. Hydrogenated silicon came out at a third of the measured value, and a bulk diamond-like carbon at under a tenth. Three carbon films read 0.8 to 1.5 at room temperature, and 0.4 to 0.9 at 100 K.", "cautions": ["Some of these results are doubtful; see the notes after them."], "at_300_k_w_per_m_k": 1.33, "along_x_y_and_z_at_300_k_w_per_m_k": [1.44, 1.22, 1.33], "by_temperature_w_per_m_k": {"100 K": 0.446, "150 K": 0.748, "200 K": 0.996, "250 K": 1.19, "300 K": 1.33, "400 K": 1.53, "500 K": 1.65, "600 K": 1.72}, "notes_on_the_results": {"cautions": ["In this cell, halving or doubling the Gaussian changes the value at 100 K by 22%."]}}, "notes_on_the_results": {"remarks": ["1 of the 6 melts ended with crystallites or stacked layers, and is left out."]}, "run_times": ["r²SCAN+rVV10 relaxation, perturbation theory and Allen–Feldman sums in our DFT code (102 atoms): 455 s on 16 vCPUs (AMD EPYC)."]}